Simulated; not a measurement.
{"reaction": "[Sc(NHMe)3]2 → 2 Sc(NHMe)3", "what": "Splitting the dimer of tris(methylamido)scandium, in the gas", "ligands": {"NHMe": "methylamido"}, "about": "Each species is calculated as one uncharged molecule in vacuum, in its lowest form found, whatever its form in a real solid, liquid or vapour. Molecules are chosen to fill series, and some have never been made.", "series": ["Splitting the dimer of M(NHMe)3, in the gas", "Splitting the dimer of ScZ3, in the gas"], "method": {"program": "The DFT code, in Gaussian basis sets, with all electrons and scalar relativity (X2C).", "structures": "Shapes, conformers and spins were searched with the learned potential OrbMol-v2. The lowest few of each spin were then relaxed in PBE0-D3(BJ), which also gave the harmonic vibrations. That used x2c-TZVPPall on C and H, and the energies' basis on other atoms.", "energies": "Single points on those structures, each with a search for lower electronic states, in x2c-TZVPPall (quadruple zeta from K on) with added diffuse functions, and with no counterpoise correction. Open shells are unrestricted, and so is a singlet where that lowers it. Each species has the spin that is lowest in ωB97M-V, which is the main method. ωB97M(2) is a double hybrid.", "CCSD(T)": "On restricted Hartree–Fock orbitals, in x2c-TZVPPall, plus MP2's change on going to x2c-QZVPPall with added diffuse functions. Hf to Hg instead have cc-pwCVTZ-PP and cc-pwCVQZ-PP, with core potentials. The valence is correlated, with any shells just under it, and the rest is frozen. It isn't extrapolated to a complete basis.", "thermal_terms": "An ideal gas at 1 bar, of rigid rotors with PBE0-D3(BJ)'s unscaled harmonic vibrations. The entropy of modes under about 100 cm⁻¹ is damped by Grimme's formula. Only one conformer counts, so entropies and free energies of floppy molecules are rough. All the methods share these terms, and the spin–orbit shift.", "charges_and_bond_orders": "Intrinsic charges and spin populations come from the DFT code's own form of intrinsic atomic orbitals, and bond orders are Wiberg–Mayer indices in similar orbitals.", "spin_orbit_coupling": "Only degenerate radicals' first-order lowering is counted, from their PBE0 orbitals, or for a free atom from the DFT code's built-in PBE atom."}, "check_against_measurements": "This reaction counts as unchecked, as the check had too few cases like it. On 20 measured enthalpies of splitting dimers (halides of Li, Na, K, Al, Ga, In, Sn and Fe, and Al2Me6), ωB97M-V is off by a mean of 5 kJ/mol (3.1%), and passes the marks that were set beforehand.", "check_of_the_search": "Of 139 random reactions that were searched again, with 2.5 times the effort and other random starts, 0 of 263 species and 2 of 32 saddles came out over 4 kJ/mol lower. The largest fall in a barrier was 41 kJ/mol (13%). The reaction enthalpies moved by a mean of 0.1 kJ/mol (0.04%). That leaves out 1 whose repeat hadn't ended.", "products_less_reactants": {"enthalpy_at_298_K_kJ_per_mol": {"ωB97M-V": 248.8, "PBE0-D3(BJ)": 248.2, "r²SCAN-D4": 239.1, "ωB97M(2)": 258.3, "CCSD(T)": 273.7}, "agreement": "The 5 values agree on its sign. They span 35 kJ/mol, or 14% of ωB97M-V's.", "its_parts_kJ_per_mol": {"ωB97M-V electronic energy": 254.2, "spin–orbit shift": 0.0, "PBE0-D3(BJ) zero-point energy": -4.3, "heating to 298 K": -1.2}, "PBE0-D3(BJ)_entropy_at_298_K_J_per_mol_K": 195, "ωB97M-V_Gibbs_energy_at_1_bar_kJ_per_mol": {"298 K": 190, "500 K": 148, "700 K": 107}, "D3(BJ)_dispersion's_part_of_PBE0's_value_kJ_per_mol": 36.3}, "ceilings_on_the_rate": {"method": "A rough ceiling, as no path was searched: the equilibrium constant, times the rate at which the two products would rejoin if every collision of hard spheres 5 Å across did so, and at most kT/h. A barrier to rejoining, a change of spin or the need to line up makes the real rate lower, perhaps by powers of ten. It's the forward rate alone, in the high-pressure limit, so a small molecule at a reactor's pressure can be far slower, and a surface far faster. The rates aren't checked against measurements, and an error of 10 kJ/mol changes one 8-fold at 300 °C. The methods share their entropies, whose error can be tenfold too, and isn't in the spread.", "200 °C": {"log10_of_the_rate_per_s": {"ωB97M-V": -7.6, "PBE0-D3(BJ)": -7.6, "r²SCAN-D4": -6.6, "ωB97M(2)": -8.7, "CCSD(T)": -10.4}, "spread_across_methods_in_powers_of_ten": 3.8, "in_ωB97M-V": {"set_by": "the products' parting", "ΔH_kJ_per_mol": 246, "log10_of_the_prefactor_of_exp(−ΔH/RT)_per_s": 19.5}}, "300 °C": {"log10_of_the_rate_per_s": {"ωB97M-V": -2.8, "PBE0-D3(BJ)": -2.7, "r²SCAN-D4": -1.9, "ωB97M(2)": -3.7, "CCSD(T)": -5.1}, "spread_across_methods_in_powers_of_ten": 3.1, "in_ωB97M-V": {"set_by": "the products' parting", "ΔH_kJ_per_mol": 245, "log10_of_the_prefactor_of_exp(−ΔH/RT)_per_s": 19.5}}, "400 °C": {"log10_of_the_rate_per_s": {"ωB97M-V": 0.6, "PBE0-D3(BJ)": 0.6, "r²SCAN-D4": 1.3, "ωB97M(2)": -0.2, "CCSD(T)": -1.3}, "spread_across_methods_in_powers_of_ten": 2.7, "in_ωB97M-V": {"set_by": "the products' parting", "ΔH_kJ_per_mol": 243, "log10_of_the_prefactor_of_exp(−ΔH/RT)_per_s": 19.4}}}, "species": [{"species": "[Sc(NHMe)3]2", "name": "tris(methylamido)scandium dimer", "formula": "C6H24N6Sc2", "spin": "singlet", "starts_relaxed": {"by the learned potential": 88, "by DFT, until clearly higher": 4}, "in_PBE0-D3(BJ)": {"bonds_to_the_centre": [{"ligand": "NHMe", "count": 4, "distances_Å": {"Sc–N": 1.998}, "bond_order": 0.92, "relaxed_force_constant_N_per_m": 254, "ligand's_intrinsic_charge_e": -0.45}, {"ligand": "NHMe", "count": 2, "binds": "bridging", "distances_Å": {"Sc–N": [2.197, 2.2]}, "sum_of_those_bonds'_orders": 0.96, "ligand's_intrinsic_charge_e": -0.43}], "angles_degrees": {"N–Sc–N": [85, 112, 113, 114, 116]}, "distance_between_the_centres_Å": 3.251, "bond_order_between_the_centres": 0.04, "centre's_charge_e": {"intrinsic": 1.32, "Bader": 1.99}, "dipole_moment_D": 0.01, "highest_filled_level_eV": -5.93, "orbital_gap_eV": 5.35, "zero_point_energy_kJ_per_mol": 840.0, "entropy_at_298_K_J_per_mol_K": 714, "strongest_harmonic_infrared_bands_[cm⁻¹,km/mol]": [[487, 413], [550, 298], [1125, 422], [2974, 470], [3013, 316]], "atoms_Å": "Sc 0.000 0.000 0.000; C 2.088 0.444 -2.227; N 0.791 0.755 -1.672; H 2.776 1.300 -2.241; H 2.579 -0.332 -1.627; H 2.040 0.047 -3.250; H 0.315 1.436 -2.250; C -2.710 0.139 1.519; N -1.904 0.481 0.371; H -3.099 1.015 2.055; H -3.570 -0.500 1.274; H -2.113 -0.422 2.248; H -2.448 1.021 -0.291; C 2.452 1.164 1.597; N 1.307 0.258 1.750; H 2.148 2.199 1.410; H 3.058 0.855 0.743; H 3.111 1.162 2.472; H 0.756 0.579 2.543; Sc 1.754 -1.880 1.989; C -0.338 -2.409 4.205; N 0.975 -2.654 3.659; H -0.977 -3.302 4.228; H -0.871 -1.671 3.593; H -0.316 -1.997 5.223; H 1.483 -3.307 4.243; C 4.506 -1.952 0.515; N 3.661 -2.349 1.617; H 4.889 -2.801 -0.067; H 5.372 -1.352 0.825; H 3.942 -1.330 -0.189; H 4.180 -2.937 2.259; C -0.712 -3.039 0.409; N 0.437 -2.139 0.245; H -0.412 -4.071 0.618; H -1.323 -2.710 1.252; H -1.365 -3.051 -0.470; H 0.985 -2.469 -0.546"}}, {"species": "Sc(NHMe)3", "name": "tris(methylamido)scandium", "formula": "C3H12N3Sc", "spin": "singlet", "starts_relaxed": {"by the learned potential": 32, "by DFT, until clearly higher": 2}, "in_PBE0-D3(BJ)": {"bonds_to_the_centre": [{"ligand": "NHMe", "count": 3, "distances_Å": {"Sc–N": 1.996}, "bond_order": 0.92, "relaxed_force_constant_N_per_m": 258, "ligand's_intrinsic_charge_e": -0.45}], "angles_degrees": {"N–Sc–N": [119, 122]}, "centre's_charge_e": {"intrinsic": 1.35, "Bader": 1.98}, "dipole_moment_D": 0.43, "highest_filled_level_eV": -6.01, "orbital_gap_eV": 5.02, "zero_point_energy_kJ_per_mol": 417.8, "entropy_at_298_K_J_per_mol_K": 455, "strongest_harmonic_infrared_bands_[cm⁻¹,km/mol]": [[519, 255], [573, 175], [604, 209], [1120, 236], [2984, 377]], "atoms_Å": "Sc 0.000 0.000 0.000; C -2.599 -0.616 1.673; N -1.204 -0.834 1.357; H -3.218 -1.510 1.524; H -3.015 0.162 1.026; H -2.756 -0.278 2.706; H -0.823 -1.549 1.966; C -1.927 2.016 -1.467; N -0.631 1.404 -1.273; H -2.334 1.853 -2.473; H -1.921 3.099 -1.289; H -2.653 1.591 -0.766; H 0.034 1.796 -1.930; C 2.949 -0.134 -0.974; N 1.904 -0.589 -0.082; H 3.355 -0.935 -1.605; H 2.556 0.628 -1.656; H 3.794 0.327 -0.447; H 2.269 -1.293 0.548"}}], "notes_on_the_results": {"remarks": ["The dimer is bridged by 2 NHMe."]}, "run_times": ["search over shapes, conformers and spins, with the learned potential OrbMol-v2, 2 runs (19 to 38 atoms): 130 to 1,152 s each on 4 vCPUs (AMD EPYC).", "PBE0-D3(BJ) relaxations and vibrations, in the DFT code (38 atoms): 942 s on 16 vCPUs (AMD EPYC).", "single points in four functionals, with PBE0's charges and bond orders, in the DFT code (38 atoms): 340 s on 16 vCPUs (AMD EPYC).", "PBE0-D3(BJ) relaxations and vibrations, in the DFT code (19 atoms): 221 s on 8 vCPUs (AMD EPYC).", "single points in four functionals, with PBE0's charges and bond orders, in the DFT code (19 atoms): 110 s on 8 vCPUs (AMD EPYC).", "CCSD(T) in a triple-zeta basis, and MP2 in a quadruple-zeta one, in the DFT code (38 atoms): 102 s on one H200.", "CCSD(T) in a triple-zeta basis, and MP2 in a quadruple-zeta one, in the DFT code (19 atoms): 283 s on 16 vCPUs (AMD EPYC)."]}